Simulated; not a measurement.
{"formula": "Y3MgCu3", "space_group": "Cmcm", "property": "optical response and colour of a metal", "method": {"name": "r²SCAN", "program": "dft", "known_error": "In our tests on 21 metals, its reflectance near 633 nm missed the measured one by 4 percentage points in the median, but by 19 to 28 in copper, TiN and AuAl₂, and in an earlier test by 38 in VN."}, "notes": ["The spectrum is that of independent particles, without local fields or spin–orbit coupling. The free electrons' damping isn't calculated, but taken as 0.1 eV. The transitions between bands are smeared by 0.1 eV, and their lifetimes, which would smooth peaks and dips, are left out.", "A reflectance is a flat surface's at normal incidence, and the colour is that of its mirror reflection in daylight. They and ε are means over polarisations. The film is free-standing and has that mean ε, and the sunlight is AM1.5G. The sphere is far smaller than the wavelength, and a value for a range is a mean over photon energy.", "r²SCAN puts the filled d bands of Cu too high, so any transitions from them begin too low, in a true metal by some tenths of an eV.", "The lowest plasmon is taken as the first energy at which ε₁ rises through zero with an ε₂ under 2, or under 5 if that zero is sharp. The strongest peak of energy loss can lie far higher. Over 8 eV ε₁ often grazes zero, so the plasmon can be many eV wide, and another zero could have counted. Its energy hasn't been tested against measurement."], "values": {"unscreened_plasma_energy_of_free_electrons_eV": 3.34, "least_unscreened_plasma_energy_over_polarisations_eV": 2.18, "polarisation_of_plasmon_and_onset": "along a", "lowest_plasmon_eV": 12.56, "interband_onset_eV": null, "reflectance_percent": {"450 nm": 46, "550 nm": 66, "633 nm": 71, "650 nm": 72}, "permittivity_at_633_nm": {"ε1": -12, "ε2": 12}, "interband_ε2": {"0.5 eV": 90, "0.75 eV": 56, "1 eV": 40, "1.25 eV": 30, "1.5 eV": 21, "2 eV": 11, "3 eV": 5.6, "5 eV": 4.0}, "plasmonic_quality_−ε1/ε2_at_633_nm": 1.0, "colour_CIELAB": {"L*": 85, "a*": -2, "b*": 17, "C*": 17}, "sunlight_absorbed_by_an_opaque_piece_percent": 33, "daylight_through_a_10_nm_film_percent": 40, "width_of_hyperbolic_range_eV": 0.0, "absorption_of_a_small_sphere_in_water_um2_per_um3": {"400 to 700 nm": 32, "700 to 1350 nm": 4.3}, "mean_interband_ε2_from_800_to_2500_nm": 43}, "structure": {"cell": {"a": 4.333, "b": 10.004, "c": 13.904}, "sites": [["Y", "4c", 0, 0.0238, 0.25], ["Y", "8f", 0, 0.306, 0.1049], ["Mg", "4a", 0, 0, 0], ["Cu", "4c", 0, 0.7336, 0.25], ["Cu", "8f", 0, 0.3988, 0.6013]], "relaxed_in": "r²SCAN", "starting_structure": "a calculated one from the Alexandria database"}, "ground_state": {"method": "r²SCAN", "program": "dft", "energy_above_hull_meV_per_atom": 45, "magnetic_order": "none"}, "notes_on_the_results": {"notes": ["The free electrons' plasma energy is 3.34 eV (4.3 along a, 2.2 along b and 3.2 along c). The plasmon is given for light polarised along a, where the crystal conducts best. That polarisation's ε₁ first rises through zero at 2.83 eV, but with an ε₂ of 3.8 that is too damped to count as a plasmon. With such a loss a zero counts only if its width is under a fifth of its energy, and this one's width is 0.95 eV. The lowest zero that is sharp, or has little loss, is the plasmon at 12.56 eV.", "Up to 8 eV, the mean ε₂ of the transitions between bands has local peaks of 7.2 at 4.0 eV and 5.6 at 6.3 eV. For light polarised along a, the ε₂ of the transitions between bands is already over 1 at 0.3 eV, the lowest energy that is looked at, so no onset is given. A clear window, in which it stays under 1 just above the plasmon, is looked for only where the plasmon lies under 5 eV.", "Between 0.5 and 5 eV, a small sphere of it in water absorbs with its most prominent peak at 2.64 eV, where its cross-section for each volume is 47 μm² per μm³ and ε is −1.7 + 3.7i for the polarisation that absorbs most. By 5 eV that cross-section has risen further, to 104. The sphere's plasmon needs ε₁ near −3.5 and a small ε₂.", "From 2.83 eV to 4.32 eV, ε₁ is negative for one polarisation and positive for another, and that is the widest of several such stretches. But to count as hyperbolic it has to be larger in size than ε₂ in both, and no such range is 0.05 eV wide. Within that stretch it comes nearest at 3.08 eV, where ε is 1.7 + 4.6i along a, −2.5 + 6.7i along b and −1.7 + 6.0i along c."]}, "run_times": {"this_property": ["r²SCAN single point with independent-particle optics (14 atoms, 240 k-points, 120-point k-mesh for the optics, 218 bands, k·p interpolation between the k-points): 3.7 min on 4 vCPUs (AMD EPYC)."]}}